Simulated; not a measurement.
{"formula": "Ag3O4", "space_group": "P2_1/c", "property": "plasma frequency and Fermi velocity", "method": {"name": "r²SCAN", "program": "The DFT code and BoltzTraP2 26.3.1", "known_error": "In our tests on 28 metals, its plasma frequencies missed the measured ones by 13% in the median and were mostly too high, most of all in the magnets Fe and FeSn, at 1.7 and 2.6 times the measured."}, "notes": ["BoltzTraP2 interpolated the bands from 330 irreducible k-points. The sums over the Fermi surface are at 300 K, without spin–orbit coupling. The plasma frequency is Drude's, unscreened. All electrons are taken to have one mean free path λ, which isn't calculated. Correlations that make electrons heavier are left out.", "These are the figures of the magnetic order that is given, and can change much with that order.", "The remaining notes are on the crystal's structure and ground state.", "Without a U, r²SCAN can turn an insulating oxide or halide with moments into a metal.", "r²SCAN can give a metal moments that are too large, or that the real one lacks, and can choose the wrong order."], "caution": "The crystal's structure or ground state is in some doubt; see the notes after the results.", "values": {"plasma_frequency_eV": 1.78, "rms_fermi_velocity_1e5_m_per_s": 2.1, "resistivity_times_mean_free_path_1e-16_ohm_m2": 35.5, "lowest_plasma_frequency_eV": 1.5, "highest_plasma_frequency_eV": 2.01, "resistivity_times_mean_free_path_along_best_axis_1e-16_ohm_m2": 29.8, "resistivity_times_mean_free_path_along_worst_axis_1e-16_ohm_m2": 48.7, "spin_polarisation_of_current_percent": 1}, "structure": {"cell": {"a": 3.629, "b": 9.211, "c": 5.679, "beta": 105.58}, "sites": [["Ag", "2a", 0, 0, 0], ["Ag", "4e", 0.2857, 0.1411, 0.5489], ["O", "4e", 0.0472, 0.19, 0.8291], ["O", "4e", 0.476, 0.0466, 0.2732]], "relaxed_in": "r²SCAN", "starting_structure": "a measured one from the Crystallography Open Database"}, "ground_state": {"method": "r²SCAN", "program": "dft", "energy_above_hull_meV_per_atom": 45, "magnetic_order": "ferromagnetic", "kind_of_order_is_decided_in_this_method": false}, "notes_on_the_results": {"notes": ["The plasma frequency is 2.01 eV at 13° from c, 1.79 along b and 1.50 at 13° from the normal to the bc plane, with a root mean square of 1.78.", "The resistivity times λ is 29.8 × 10⁻¹⁶ Ω m² at 19° from c, 32.9 along b and 48.7 at 19° from the normal to the bc plane, with a harmonic mean of 35.5.", "The mean plasma frequency is 1.27 eV for the majority spin and 1.25 eV for the minority spin, which add in squares. In these sums the two spins have 0.22 and 0.14 states per eV and atom, with root-mean-square velocities of 1.93 and 2.34 × 10⁵ m/s. With one relaxation time, the current's spin polarisation is 1%, in favour of the majority spin.", "The remaining notes are on the crystal's structure and ground state.", "The magnetic order is undecided, since the lowest states are too close to rank with confidence."]}, "run_times": {"this_property": ["r²SCAN single point with band energies, 3 runs (14 atoms, 462 k-points, spin-polarised): from 35 s (bands at 142 k-points) to 37 s (bands at 320 k-points) on 16 vCPUs, summing to 1.8 min.", "BoltzTraP2, band interpolation and Boltzmann transport, 2 runs (14 atoms, 8 bands): 3 s (142 irreducible k-points) and 3 s (330 irreducible k-points) on 4 vCPUs (AMD EPYC).", "Together these used 29 vCPU-minutes."]}}